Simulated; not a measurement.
{"formula": "Ti3V2P3", "space_group": "P6_3/mcm", "property": "relaxed structure and formation energy", "method": {"name": "r²SCAN", "program": "dft", "known_error": "On compounds other than oxides and halides in our tests, it missed measured formation enthalpies by 0.06 eV per atom and volumes by 1.6% on average. Its competing phases and elements may have used any of our builds. Put on one zero, their energies agreed within 0.13 meV per atom in nine of ten, but about one magnetic run in fifty ended in another state."}, "notes": ["A learned potential took the relaxation's first steps, and DFT finished it. No distortion of lower symmetry was looked for, except any that an order of spins or orbitals brings, so the crystal may be unstable against one.", "The hull is built from a list of measured and predicted phases of these elements, in the same method. Most of those were relaxed by a learned potential and then loosely by DFT, which in a few left the potential's cell as it was.", "In our tests the cohesive energies of 22 transition metals missed by 0.4 eV per atom on average, and a compound carries its elements' errors in proportion.", "The states at the Fermi level are averaged over about 0.1 eV.", "The formation energy is relative to ω-Ti (lower in r²SCAN than its usual form), bcc V and black P (measured enthalpies usually start from red P or else from white P, which lies higher).", "Our list of phases has no other structure of this formula, so none was compared."], "values": {"formation_energy_eV_per_atom": -1.117, "energy_above_hull_meV_per_atom": 100, "cohesive_energy_eV_per_atom": 5.31, "band_gap_eV": 0.0, "states_at_fermi_level_per_eV_per_atom": 0.7, "unenhanced_sommerfeld_coefficient_mJ_per_K2_per_mol_of_atoms": 1.64, "density_g_per_cm3": 5.19, "volume_Å3_per_atom": 13.52, "magnetic_order": "none", "dimensions_of_bonding": 3, "is_polar": false, "nearest_neighbours_Å": {"Ti–P": 2.44, "V–V": 2.46}, "neighbours": {"Ti": "5 P (2 at 2.44, 1 at 2.53 and 2 at 2.62 Å), 4 V at 2.95 Å and 6 Ti (4 at 3.07 and 2 at 3.19 Å)", "V": "2 V at 2.46 Å, 6 P at 2.53 Å and 6 Ti at 2.95 Å [VP₆ octahedron, angles 71 to 98°]", "P": "5 Ti (2 at 2.44, 1 at 2.53 and 2 at 2.62 Å) and 4 V at 2.53 Å"}, "lowest_mixture_of_other_formulas": [{"formula": "TiVP", "space_group": "Pnma", "share_of_atoms": 0.75, "formation_energy_eV_per_atom": -1.183, "structure_is_from": "the Materials Project"}, {"formula": "TiP", "space_group": "P6_3/mmc", "share_of_atoms": 0.25, "formation_energy_eV_per_atom": -1.314, "structure_is_from": "the Materials Project"}], "energy_above_that_mixture_meV_per_atom": 100}, "structure": {"cell": {"a": 7.131, "c": 4.912}, "sites": [["Ti", "6g", 0.258, 0, 0.25], ["V", "4d", "1/3", "2/3", 0], ["P", "6g", 0.6124, 0, 0.25]], "relaxed_in": "r²SCAN", "before_relaxation": {"source": "a calculated one from the Alexandria database", "space_group": "P6_3/mcm", "cell": {"a": 7.149, "c": 4.928}, "sites": [["Ti", "6g", 0.257, 0, 0.25], ["V", "4d", "1/3", "2/3", 0], ["P", "6g", 0.611, 0, 0.25]]}}, "notes_on_the_results": {"notes": ["Through its 5 P, Ti shares faces with 4 V, edges with 6 Ti, and corners with 8 Ti (Ti–P–Ti 82 to 139°) and 8 V. Through its 6 P, V shares faces with 6 Ti and 2 V, edges with 3 V, and corners with 12 Ti and 6 V (V–P–V 143°).", "No lower state came from starting with parallel or opposed spins."]}, "run_times": {"relaxation_and_ground_state": ["The learned potential PET-OMat, first guess at the structure, which DFT may not use (16 atoms): 13 s on 4 vCPUs (AMD EPYC).", "r²SCAN single point, 7 runs (16 atoms): from 19 s (288 k-points, light settings) to 78 s (288 k-points, spin-polarised, light settings) on 4 vCPUs (Intel Xeon), summing to 4.8 min.", "r²SCAN single point, 4 runs (spin-polarised, light settings): from 20 s (16 atoms, 288 k-points) to 39 s (32 atoms, 144 k-points) on 16 vCPUs, summing to 1.9 min.", "r²SCAN relaxation, 2 runs (16 atoms): 13 s (216 k-points, 5 steps) and 17 s (490 k-points, 4 steps) on 16 vCPUs (Intel Xeon).", "r²SCAN single point with band energies (16 atoms, 288 k-points, bands at 108 k-points): 16 s on 16 vCPUs (Intel Xeon).", "Together these used 63 vCPU-minutes."]}}